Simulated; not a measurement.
{"title": "A matched pair for the selective deposition of HfO₂: HfCp₂Me₂, with no inhibitor, on Si₃N₄ and on SiO₂", "precursor": "HfCp₂Me₂ [bis(cyclopentadienyl)dimethylhafnium]", "series": ["Selective deposition: HfCp₂Me₂ [bis(cyclopentadienyl)dimethylhafnium], with no inhibitor, on two surfaces. The first is each member in turn, and the second is amorphous SiO₂ with 4.1 OH per nm²", "Selective deposition: each precursor, with no inhibitor, on two surfaces. The first is amorphous Si₃N₄ with 4.3 NH₂ and 4.3 NH per nm², and the second is amorphous SiO₂ with 4.1 OH per nm²"], "method": "Plane-wave PAW DFT, on periodic slabs. Learned potentials quenched any glass and proposed the poses and paths, and r²SCAN+rVV10 refined the lowest, so it gives the structures, bond lengths and charges. The other functionals' energies are single points on those structures, with hybrids only where the slab has a gap. A lower pose or path may exist, and only a few sorts of first reaction were searched.", "known_errors": "Such calculations failed our test of whether they predict a measured selectivity. A kinetic rule, which we fixed beforehand, turned their energies into a call of growth on one surface, on the other, or with no selectivity. It was right for 22 of 50 published cases (44%), where always saying “no selectivity” is right for 25. Of the 25 selective cases it got 6 and had 3 backwards, and it called 9 of the other 25 selective. Where all the functionals agreed it was right for 19 of 38. On 24 further cases it got 11, as does that same guess. This tests the slabs, the energies and that rule together, and says nothing of any one energy's accuracy. The simpler comparisons of rates that are given here weren't tested themselves, and neither they nor the methods' agreement should be read as a forecast of whether or where a film grows. Each surface is one small, ideal patch, which is taken to stay as it is. A rate is that of the most reactive site that was found, however scarce, so a face with few such sites can seem as reactive as one with many. Steps, grain boundaries, dirt, later reactions, the precursor's decomposition in the gas and the growth of nuclei are left out, so a ratio of first steps' rates isn't a film's selectivity. This method's transition states missed our check against measurements: r²SCAN+rVV10 put 18 of 19, mostly of small molecules on silicon and metals, lower against the gas than experiments do, and was off by 0.38 eV on average (76% of their mean size, or 3.7 decades in a rate at 250 °C), and rev-vdW-DF2 by 0.30 eV (59%). A second check judged r²SCAN+rVV10's mean errors by pass marks that we fixed beforehand. Its measurements are mostly of small molecules, and its desorptions mostly of weakly bound ones, near 200 K. The 55 free-energy barriers to desorption from metals were 22% off, mostly too high, which passes, but is no better than guessing one value for all (rev-vdW-DF2 was 30% off, mostly too low, and misses). Without Au and Ag r²SCAN+rVV10's error is 32%, which would miss. The 31 on bare oxides and graphite were 18% off, which passes (rev-vdW-DF2 was 29% off, and misses). The 20 prefactors of desorption were 1.5 decades off, mostly too high, which only just passes, but is no better than guessing one value for all. The 16 free-energy barriers to a first reaction on metals were 26% off, mostly too low, which misses (rev-vdW-DF2 was 26% off, mostly too low, and misses). The 14 free-energy barriers to a layer's decomposition on metals were 51% off, mostly too high, which misses, and is no better than guessing one value for all (rev-vdW-DF2 was 50% off, and misses). The worst was four times too high, in a perfect layer that left its fragments no free site, and 3 more layers gave no value. The 10 chances that a precursor reacts at a collision were 4.2 decades off, too high in 8, which misses, and is no better than guessing one value for all (rev-vdW-DF2 was 4.0 decades off, too high in 8, and misses). About half of those references are our estimates from the dose that saturates a face, whereas the calculation is for its best site. The 12 chances that H₂ or CH₄ reacts at a collision with a metal were 1.6 decades off, too high in 12, which passes (rev-vdW-DF2 was 1.0 decades off, too high in 10, and passes). The 43 full layers' densities were 27% off, which misses. On metals the outcome was right for 42 of 43 molecules that react on heating, and 18 of 27 that leave whole, which misses. Another 5 of its slowest cases hadn't ended. No rate was checked for a precursor of Mo, Ru or Hf, on a native oxide, or for any precursor on a layer. The Si₃N₄ slab isn't in its lowest form. The values here count from the slab as it was prepared, unless they say otherwise. The SiO₂ slab isn't in its lowest form. The values here count from the slab as it was prepared, unless they say otherwise.", "definitions": "Energies are electronic ones, in eV, with no zero-point term. A binding energy, a top and a reaction energy count from the surface and the molecule apart, and are negative where they lie lower. A reaction's top is its highest saddle, or what stands in for one, and its products may lie higher still. Its barrier is that top above the whole molecule's bound state, as it's given. No barrier was searched between that state and the gas or a path's start, so the desorption barrier is taken as the binding's size. A reaction's values are those of the site where its path was followed, and its product may lie lower at another. A table of the fastest reaction's rates takes each method's own fastest at each temperature. A star marks what is bound to the surface, and ·H a molecule or ligand that has taken up a hydrogen.", "rates": {"about": "Rates are by transition-state theory, from each named method's energies on r²SCAN+rVV10's structures, with a value for each temperature. The spread is the range of the methods' logarithms. rev-vdW-DF2 and optB88-vdW are close kin, so their agreement shows little. Gases are ideal, with their translation, rigid rotation, symmetry number and spin. Calculated vibrations are r²SCAN+rVV10's harmonic ones, of the whole molecule and of the surface's light atoms that it engages. A small imaginary one counts as real, and any under 50 cm⁻¹ is raised to that. Estimated vibrations come from a rule of ours, which turns a gas's rigid motions into soft vibrations and is fitted to calculated ones, so their prefactors are only typical ones. On 919 calculated states, most of them outside that fit, it misses the free energy's thermal part by 12% on average (about 13-fold in a rate at 280 °C), and by far more with bulky ligands, so it's shifted to match a like calculated state where there is one. Every site is taken to cover 0.2 nm², to match the calculated one, to ignore its neighbours and to trap each molecule that strikes it while it's empty. Desorption follows from that by detailed balance. “At once” marks a constant over kT/h, about 10¹³ s⁻¹, where this theory fails and no spread is given. A reaction's rate is how fast an unreacted site is converted for good, if that were its only reaction. A product can fall back until its by-product leaves, or until a further step uses it up, which is assumed to take a second. Only the time that a site spends unreacted is counted, so a rate can exceed that step's. The rate includes the wait for a molecule, so it can't exceed the collisions, and methods that all reach that limit may still differ on the barrier. Tunnelling, other conformers and a weakly bound molecule's free gliding are left out, so the spread isn't the whole error. These are single steps on an ideal face, and not rates of growth.", "celsius": [150, 250, 350], "pressures_Pa": {"precursor": 10}}, "surfaces": {"Si₃N₄": {"is": "amorphous Si₃N₄ with 4.3 NH₂ and 4.3 NH per nm²", "note": "This is one patch of 1.2 nm² of one glass, whose sites differ from each other and from other patches'. Its top has tetrahedra that share an edge, which may be unusually reactive.", "slab's_band_edges_from_the_vacuum_eV": {"r²SCAN+rVV10": {"highest_filled": -4.53, "lowest_empty": -0.76}, "HSE06-D3(BJ)": {"highest_filled": -5.15, "lowest_empty": -0.75}}}, "SiO₂": {"is": "amorphous SiO₂ with 4.1 OH per nm²", "note": "This is one patch of 1.5 nm² of one glass, whose sites differ from each other and from other patches'. It has strained small rings, and hollows about 5 Å deep.", "slab's_band_edges_from_the_vacuum_eV": {"r²SCAN+rVV10": {"highest_filled": -8.15, "lowest_empty": -1.93}, "HSE06-D3(BJ)": {"highest_filled": -9.09, "lowest_empty": -1.75}}}}, "precursor_on_the_clean_surfaces": {"Si₃N₄": {"cell": "1.16 nm², 105 atoms before the gas, 1×1 k-points and 510 eV", "whole_molecule": {"held_by": "no bond or hydrogen bond, going by distances", "shortest_distances_Å": {"its C to the face's H": 2.35}, "bader_charge_of_the_bound_molecule_e": 0.0, "binding_energy_eV": {"r²SCAN+rVV10": -0.86, "rev-vdW-DF2": -0.73, "optB88-vdW": -0.98, "HSE06-D3(BJ)": -0.98, "ωB97M-V": -0.98, "spread": "0.25 eV (29%)"}, "vibrations": "calculated", "desorption": {"log10_prefactor_per_second_at_250_C": 17.7, "log10_rate_constant_per_second": {"r²SCAN+rVV10": [8.7, 10.4, 11.6], "rev-vdW-DF2": [10.3, 11.7, 12.7], "optB88-vdW": [7.3, 9.3, 10.6], "HSE06-D3(BJ)": [7.3, 9.3, 10.6], "ωB97M-V": [7.4, 9.4, 10.7], "spread": [3.0, 2.4, 2.1]}}}, "fastest_reaction_by_r²SCAN+rVV10_at_250_C": {"equation": "N–H* + HfCp₂Me₂ → N–Hf(C₅H₅)₂Me* + CH₄", "sort": "exchange of its Me with the face's N–H", "lengths_at_its_top_Å": {"N–H, parting": 1.29, "Hf–C, parting": 2.62, "H–C, forming": 1.43, "Hf–N, forming": 2.3}, "barrier_eV": {"r²SCAN+rVV10": 0.92, "rev-vdW-DF2": 0.91, "optB88-vdW": 0.94, "HSE06-D3(BJ)": 0.91, "ωB97M-V": 1.11, "spread": "0.20 eV (22%)"}, "top_eV": {"r²SCAN+rVV10": 0.06, "rev-vdW-DF2": 0.18, "optB88-vdW": -0.04, "HSE06-D3(BJ)": -0.07, "ωB97M-V": 0.13, "spread": "0.25 eV"}, "reaction_energy_with_the_by_product_in_the_gas_eV": {"r²SCAN+rVV10": -1.81, "rev-vdW-DF2": -1.7, "optB88-vdW": -1.92, "HSE06-D3(BJ)": -1.97, "ωB97M-V": -1.87, "spread": "0.27 eV (15%)"}, "desorption_barrier_of_the_by_product_eV": {"r²SCAN+rVV10": 0.2, "rev-vdW-DF2": 0.18, "optB88-vdW": 0.26, "HSE06-D3(BJ)": 0.21, "ωB97M-V": 0.22, "spread": "0.08 eV (40%)"}, "vibrations": "calculated", "log10_prefactor_per_second_at_250_C": 10.8}, "log10_rate_of_the_fastest_reaction_per_site_per_second": {"r²SCAN+rVV10": [-4.0, -3.8, -3.7], "rev-vdW-DF2": [-5.4, -5.0, -4.6], "optB88-vdW": [-2.8, -2.9, -2.9], "HSE06-D3(BJ)": [-2.5, -2.6, -2.7], "ωB97M-V": [-4.9, -4.5, -4.3], "spread": [2.9, 2.4, 1.9]}, "other_reactions": [{"equation": "N–H* + HfCp₂Me₂ → N–Hf(C₅H₅)Me₂* + CpH", "doubts": ["Its top is the highest structure on the lowest way through all that DFT's search calculated, and may be no true saddle."], "r²SCAN+rVV10": {"top_eV": 1.2, "reaction_energy_with_the_by_product_in_the_gas_eV": 0.52, "the_same_with_the_product_settled_to_a_lower_form_which_the_rates_do_not_use_eV": 0.32}}]}, "SiO₂": {"cell": "1.45 nm², 101 atoms before the gas, 1×1 k-points and 540 eV", "whole_molecule": {"held_by": "no bond or hydrogen bond, going by distances", "shortest_distances_Å": {"its C to the face's H": 2.1}, "bader_charge_of_the_bound_molecule_e": 0.06, "binding_energy_eV": {"r²SCAN+rVV10": -1.2, "rev-vdW-DF2": -1.09, "optB88-vdW": -1.44, "HSE06-D3(BJ)": -1.35, "ωB97M-V": -1.3, "spread": "0.35 eV (29%)"}, "vibrations": "calculated", "desorption": {"log10_prefactor_per_second_at_250_C": 18.1, "log10_rate_constant_per_second": {"r²SCAN+rVV10": [5.3, 7.8, 9.4], "rev-vdW-DF2": [6.6, 8.9, 10.3], "optB88-vdW": [2.4, 5.5, 7.5], "HSE06-D3(BJ)": [3.4, 6.3, 8.2], "ωB97M-V": [4.1, 6.8, 8.6], "spread": [4.2, 3.4, 2.8]}}}, "fastest_reaction_by_r²SCAN+rVV10_at_250_C": {"equation": "O–H* + HfCp₂Me₂ → O–Hf(C₅H₅)₂Me* + CH₄", "doubts": ["Some of these results are doubtful; see the notes after them."], "sort": "exchange of its Me with the face's O–H", "lengths_at_its_top_Å": {"O–H, parting": 1.31, "Hf–C, parting": 2.43, "H–C, forming": 1.32, "Hf–O, forming": 3.58}, "barrier_eV": {"r²SCAN+rVV10": 0.46, "rev-vdW-DF2": 0.36, "optB88-vdW": 0.38, "HSE06-D3(BJ)": 0.51, "ωB97M-V": 0.64, "spread": "0.28 eV (61%)"}, "top_eV": {"r²SCAN+rVV10": -0.74, "rev-vdW-DF2": -0.72, "optB88-vdW": -1.05, "HSE06-D3(BJ)": -0.84, "ωB97M-V": -0.66, "spread": "0.39 eV (53%)"}, "reaction_energy_with_the_by_product_in_the_gas_eV": {"r²SCAN+rVV10": -2.51, "rev-vdW-DF2": -2.42, "optB88-vdW": -2.74, "HSE06-D3(BJ)": -2.58, "ωB97M-V": -2.59, "spread": "0.32 eV (13%)"}, "desorption_barrier_of_the_by_product_eV": {"r²SCAN+rVV10": 0.16, "rev-vdW-DF2": 0.15, "optB88-vdW": 0.22, "HSE06-D3(BJ)": 0.18, "ωB97M-V": 0.18, "spread": "0.07 eV (44%)"}, "vibrations": "calculated", "log10_prefactor_per_second_at_250_C": 12.4, "notes_on_the_results": {"doubts": ["Another proposed path, which might be lower, came to nothing in DFT."]}}, "log10_rate_of_the_fastest_reaction_per_site_per_second": {"r²SCAN+rVV10": [4.1, 4.1, 3.7], "rev-vdW-DF2": [4.1, 4.0, 3.7], "optB88-vdW": [4.1, 4.1, 4.1], "HSE06-D3(BJ)": [4.1, 4.1, 4.0], "ωB97M-V": [4.1, 3.9, 3.3], "spread": [0.0, 0.2, 0.8]}, "other_reactions": [{"equation": "O–H* + HfCp₂Me₂ → O–Hf(C₅H₅)Me₂* + CpH", "doubts": ["Some of these results are doubtful; see the notes after them."], "r²SCAN+rVV10": {"top_eV": 0.36, "reaction_energy_with_the_by_product_in_the_gas_eV": -0.49}, "notes_on_the_results": {"doubts": ["Its saddle is very loose, or another motion's."]}}]}}, "comparison": {"about": "These are calculated steps on ideal slabs, and no forecast of whether or where a film grows, even where the methods agree. A rule that we built on such steps called 22 of 50 published cases of selective deposition rightly (44%), where always saying “no selectivity” gets 25. What follows comes from the same states as the rates above. The precursor's uptake is how often an empty site gains it for at least a second. Where the bound molecule stays that long, every collision is assumed to count, less any that a calculated saddle before that state turns back. Otherwise it's the collisions times the chance of its likeliest reaction that leaves its central atom there. It has a range where a product can fall back or carry that atom off, or where the whole molecule, if it ignored its neighbours, would fill most sites but leaves within a second, as the further step that uses that state up takes a second or no time. Where r²SCAN+rVV10 has a by-product leave within that second, its calculated exit is the further step, and gives no range.", "log10_of_the_precursor's_uptake_on_Si₃N₄_over_that_on_SiO₂": {"r²SCAN+rVV10": [-8.1, -7.9, -7.4], "rev-vdW-DF2": [-9.5, -9.0, -8.3], "optB88-vdW": [-7.0, -7.0, -7.0], "HSE06-D3(BJ)": [-6.6, -6.7, -6.6], "ωB97M-V": [-9.0, -8.4, -7.6], "spread": [2.9, 2.3, 1.7]}, "at_250_C": "By r²SCAN+rVV10, on Si₃N₄ the precursor is taken up by reacting (N–H* + HfCp₂Me₂ → N–Hf(C₅H₅)₂Me* + CH₄), at about 10^-4 s⁻¹. On SiO₂ the precursor is taken up by reacting (O–H* + HfCp₂Me₂ → O–Hf(C₅H₅)₂Me* + CH₄), at about 10^4 s⁻¹. Its calculated uptake is at least tenfold faster on SiO₂ by all 5 methods."}, "run_times": {"about": "Measured hours of all the calculations that this pair draws on, most of which other records share. A card is a GPU.", "programs": ["dft", "dft", "PET-MAD-S 1.6.0", "simple-dftd3 1.7"], "r²SCAN+rVV10": {"core_hours": 244.98, "card_hours": 0.62}, "rev-vdW-DF2": {"core_hours": 9.96}, "optB88-vdW": {"core_hours": 8.99}, "HSE06-D3(BJ)": {"core_hours": 0.4, "card_hours": 0.14}, "ωB97M-V": {"core_hours": 1.1, "card_hours": 0.3}, "searches, and other runs": {"core_hours": 146.7, "card_hours": 0.14}}}